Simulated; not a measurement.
{"formula": "SrCu4Zn8", "space_group": "I4/mmm", "property": "optical response and colour of a metal", "method": {"name": "r²SCAN", "program": "dft", "known_error": "In our tests on 21 metals, its reflectance near 633 nm missed the measured one by 4 percentage points in the median, but by 19 to 28 in copper, TiN and AuAl₂, and in an earlier test by 38 in VN."}, "notes": ["The spectrum is that of independent particles, without local fields or spin–orbit coupling. The free electrons' damping isn't calculated, but taken as 0.1 eV. The transitions between bands are smeared by 0.1 eV, and their lifetimes, which would smooth peaks and dips, are left out.", "A reflectance is a flat surface's at normal incidence, and the colour is that of its mirror reflection in daylight. They and ε are means over polarisations. The film is free-standing and has that mean ε, and the sunlight is AM1.5G. The sphere is far smaller than the wavelength, and a value for a range is a mean over photon energy.", "r²SCAN puts the filled d bands of Cu too high, so any transitions from them begin too low, in a true metal by some tenths of an eV.", "The lowest plasmon is taken as the first energy at which ε₁ rises through zero with an ε₂ under 2, or under 5 if that zero is sharp. The strongest peak of energy loss can lie far higher. Over 8 eV ε₁ often grazes zero, so the plasmon can be many eV wide, and another zero could have counted. Its energy hasn't been tested against measurement."], "structure": {"cell": {"a": 8.876, "c": 4.91}, "sites": [["Sr", "2a", 0, 0, 0], ["Cu", "8f", 0.25, 0.25, 0.25], ["Zn", "8i", 0.3528, 0, 0], ["Zn", "8j", 0.2681, 0.5, 0]], "relaxed_in": "r²SCAN", "starting_structure": "a calculated one from the Alexandria database"}, "values": {"unscreened_plasma_energy_of_free_electrons_eV": 5.43, "least_unscreened_plasma_energy_over_polarisations_eV": 5.34, "polarisation_of_plasmon_and_onset": "none, as they are those of the mean ε", "lowest_plasmon_eV": 11.98, "interband_onset_eV": null, "reflectance_percent": {"450 nm": 62, "550 nm": 68, "633 nm": 72, "650 nm": 74}, "permittivity_at_633_nm": {"ε1": -14, "ε2": 14}, "interband_ε2": {"0.5 eV": 144, "0.75 eV": 84, "1 eV": 49, "1.25 eV": 29, "1.5 eV": 20, "2 eV": 13, "3 eV": 10, "5 eV": 4.4}, "plasmonic_quality_−ε1/ε2_at_633_nm": 1.1, "colour_CIELAB": {"L*": 86, "a*": 0, "b*": 5, "C*": 5}, "sunlight_absorbed_by_an_opaque_piece_percent": 23, "daylight_through_a_10_nm_film_percent": 27, "width_of_hyperbolic_range_eV": 0.0, "absorption_of_a_small_sphere_in_water_um2_per_um3": {"400 to 700 nm": 17, "700 to 1350 nm": 2.4}, "mean_interband_ε2_from_800_to_2500_nm": 57}, "ground_state": {"method": "r²SCAN", "program": "dft", "energy_above_hull_meV_per_atom": 50, "magnetic_order": "none"}, "notes_on_the_results": {"notes": ["The free electrons' plasma energy is 5.43 eV (5.3 across c and 5.6 along c). With the transitions between bands, the lowest plasmon lies at 11.98 eV, where the mean ε₁ rises through zero and ε₂, with the free electrons' part, is 1.0.", "The mean ε₂ of the transitions between bands is already over 1 at 0.3 eV, the lowest energy that is looked at, so no onset is given. A clear window, in which it stays under 1 just above the plasmon, is looked for only where the plasmon lies under 5 eV.", "At 633 nm, depending on the polarisation, it reflects 69% across c and 78% along c, a contrast of 9 points.", "The absorption of a small sphere of it in water has no strong, clear peak between 0.5 and 5 eV, but rises to 120 μm² per μm³ by 5 eV. The sphere's plasmon needs ε₁ near −3.5 and a small ε₂."]}, "run_times": {"this_property": ["r²SCAN single point with independent-particle optics (13 atoms, 320 k-points, 80-point k-mesh for the optics, 158 bands, k·p interpolation between the k-points): 1.9 min on 4 vCPUs (AMD EPYC)."]}}